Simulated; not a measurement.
{"material": "amorphous Si₀.₆Hf₀.₄O₂ on monolayer WS₂", "family": "amorphous insulators on monolayer channels", "design": {"channel": "WS2", "host": "Si", "guest": "Hf", "share": 0.4, "nitrogen": 0}, "what": "one periodic stack of amorphous Si₀.₆Hf₀.₄O₂ and monolayer WS₂, with two interfaces", "formula": "Hf16W12H8O84S24Si24", "method": "A stack is periodic, with one perfect trigonal prismatic sheet of 12 formula units between the two faces of a film of the insulator. The film was melted and quenched alone by the learned potential PET-MAD, with every mass set to 25 u, and four hydrogens on each face, which extra anions balance (two H₂O in an oxide). Restraints kept it within 21 Å, the anions apart, and each hydrogen on an anion near its face. That potential, with D3's dispersion, laid the sheet on the film and set the stack's height. Then r²SCAN+rVV10 relaxed its atoms for up to about eight steps at Γ, and r²SCAN at one other k-point lined up the sheet and the film's middle by the potentials at their atoms. The insulator's edges are medians over 6 cells of the glass alone, which PET-MAD quenched and r²SCAN relaxed. They are from PBE0 with 1/ε∞ of exact exchange, in one snapshot of PET-MAD's zero-point and 300 K vibrations. The sheet is cut from the 2H crystal, as r²SCAN+rVV10 relaxes that. Its edges are the free sheet's in HSE06, each moved as spin–orbit coupling moves r²SCAN's. The code is our DFT code, but for the crystal, the spin–orbit shifts and the glass's ε∞, which are VASP's.", "check_against_measurements": {"summary": "This method failed its check, against 20 barriers for holes by photoemission on MoS₂ and WS₂ of one or more layers. A change of insulator was 1.31 eV off (root mean square), where 0.5 was allowed and predicting no change gives 1.28. The values were 1.0 eV off, and the worst, one each of TiO₂ and ZnO, 2.5 eV. Three changes of channel on silica were 0.95 eV off, against 0.57. Six conduction edges by internal photoemission were from 0.4 eV too low to 1.4 eV too high. These figures are from before hydrogen was tethered to the anions in the melt. The channel's gap, which the barrier for electrons subtracts, is unchecked, as are the density, the permittivity and the bonds.", "properties": {}}, "caveats": ["The barriers rest on the dipoles of the film's faces, which the potential and the assumed amount of hydrogen set, and the standard errors leave that out. The potential feels no long-range field, and nothing keeps a film unpolarised. So a stack's barriers are for the film's middle, between faces whose own can differ by 2 eV. An insulator that is grown on a sheet may meet it quite differently, and its screening of the sheet's gap isn't included.", "A stack has a gap if r²SCAN gives it over 0.3 eV at its one k-point. The others are averaged in, and the mean is unsound if they are the majority.", "By our own rule, a cell is partly crystallised if its cations' strongest Bragg peak is over half a perfect crystal's. Glassy ones have 0.15 to 0.4 of it, and some lie between.", "The hybrid's gaps of these glasses can miss those of real films by about 2 eV either way. Silica's is 9.9 eV against a measured 8.9 (Afanas'ev and Stesmans, 2000).", "The quick quench leaves defects in some films, such as molecules of water, or silicon with under four anions."], "against_photoemission": "This very pair wasn't compared. In the check's SiO₂ on monolayer WS₂, the barrier for holes is 0.97 eV above one group's measured value. In the check's SiO₂ on multilayer WS₂, the insulator's conduction edge over the channel's valence edge is 0.59 eV above one group's measured value, and the barrier for holes is 0.85 eV above one group's measured value. This design may miss by another amount.", "this_stack": {"electron_barrier_ev": 2.003, "hole_barrier_ev": 3.888, "r2scan_gap_at_one_k_point_ev": 2.506}, "mean_of_all_stacks": {"electron_barrier_ev": 1.982, "hole_barrier_ev": 3.908, "percent_with_a_gap": 100.0}, "partly_crystallised": false, "strongest_bragg_peak_of_the_cations": 0.22, "closest_pair_across_without_hydrogen": {"atoms": "S–O", "angstrom": 3.02}, "hydrogens_on_no_anion": 0, "oxygens_with_two_or_more_hydrogens": 1, "silicons_with_under_four_anions": 0, "quench_ps": 13.8, "structure_from_learned_potential": {"lattice_angstrom": [[10.97, 0.0, 0.0], [-5.485, 9.5, 0.0], [0.0, 0.0, 28.563]], "sites_fractional": [["W", 0.1728, 0.6672, 0.0572], ["S", 0.84, 0.3332, 0.0027], ["S", 0.8399, 0.3341, 0.112], ["W", 0.34, 0.0006, 0.0575], ["S", 0.0062, 0.6678, 0.0025], ["S", 0.0062, 0.6672, 0.1119], ["W", 0.1739, 0.1674, 0.0576], ["S", 0.8394, 0.8342, 0.0034], ["S", 0.8401, 0.8343, 0.1122], ["W", 0.3399, 0.5006, 0.0571], ["S", 0.0071, 0.1671, 0.0033], ["S", 0.0074, 0.1682, 0.1122], ["W", 0.5063, 0.8341, 0.0576], ["S", 0.1729, 0.5, 0.0026], ["S", 0.1733, 0.5008, 0.1118], ["W", 0.507, 0.334, 0.057], ["S", 0.1732, 0.0009, 0.0031], ["S", 0.1729, 0.0007, 0.1122], ["W", 0.6728, 0.667, 0.0575], ["S", 0.3393, 0.3337, 0.0025], ["S", 0.341, 0.3342, 0.1114], ["W", 0.8396, 0.0008, 0.0578], ["S", 0.5067, 0.6678, 0.0026], ["S", 0.5057, 0.6667, 0.1121], ["W", 0.6728, 0.167, 0.0575], ["S", 0.3399, 0.8341, 0.0027], ["S", 0.339, 0.8335, 0.1121], ["W", 0.8396, 0.5003, 0.0572], ["S", 0.5064, 0.1667, 0.0025], ["S", 0.5064, 0.1679, 0.112], ["W", 0.0066, 0.8338, 0.0575], ["S", 0.6736, 0.5014, 0.0025], ["S", 0.673, 0.5004, 0.1118], ["W", 0.0065, 0.334, 0.0575], ["S", 0.6734, 0.0005, 0.0031], ["S", 0.6732, 0.001, 0.1123], ["O", 0.1406, 0.6083, 0.5705], ["O", 0.0915, 0.9656, 0.4595], ["O", 0.4513, 0.7618, 0.6078], ["O", 0.1274, 0.2404, 0.4862], ["O", 0.6303, 0.6837, 0.3119], ["O", 0.7883, 0.228, 0.3788], ["Si", 0.8212, 0.0941, 0.379], ["Si", 0.9393, 0.1468, 0.6211], ["Si", 0.2709, 0.3471, 0.2578], ["Si", 0.9169, 0.7563, 0.7897], ["Si", 0.8219, 0.9395, 0.5428], ["O", 0.2272, 0.0145, 0.5973], ["O", 0.929, 0.3226, 0.547], ["Hf", 0.1596, 0.7954, 0.5986], ["O", 0.3997, 0.4284, 0.4811], ["O", 0.9951, 0.1384, 0.7536], ["Si", 0.6281, 0.2666, 0.4805], ["O", 0.1045, 0.0536, 0.3625], ["O", 0.4288, 0.2161, 0.7071], ["O", 0.1576, 0.0266, 0.7003], ["O", 0.8409, 0.0449, 0.9086], ["Si", 0.919, 0.6566, 0.4013], ["O", 0.4072, 0.3222, 0.2613], ["Hf", 0.4479, 0.6788, 0.6664], ["Si", 0.0759, 0.0823, 0.7876], ["Si", 0.2929, 0.0901, 0.7337], ["O", 0.9896, 0.2029, 0.3511], ["Si", 0.6734, 0.5722, 0.3277], ["Si", 0.9853, 0.4938, 0.5477], ["O", 0.5322, 0.415, 0.3455], ["O", 0.2649, 0.3998, 0.2052], ["O", 0.0186, 0.5442, 0.4942], ["O", 0.1297, 0.1982, 0.2654], ["Si", 0.8594, 0.0555, 0.8524], ["O", 0.7817, 0.2813, 0.4658], ["O", 0.7577, 0.0067, 0.5055], ["Hf", 0.1176, 0.2268, 0.407], ["O", 0.9941, 0.79, 0.6272], ["O", 0.242, 0.9342, 0.2856], ["Hf", 0.2213, 0.7084, 0.499], ["O", 0.908, 0.5279, 0.7105], ["O", 0.9432, 0.0942, 0.5657], ["O", 0.3919, 0.742, 0.3865], ["O", 0.0229, 0.4386, 0.7727], ["O", 0.3985, 0.3465, 0.6348], ["O", 0.8531, 0.2251, 0.6327], ["O", 0.6555, 0.4679, 0.7448], ["O", 0.7915, 0.9746, 0.3359], ["Hf", 0.4248, 0.0026, 0.3109], ["O", 0.9977, 0.9001, 0.9106], ["O", 0.8633, 0.4861, 0.5815], ["O", 0.647, 0.9704, 0.3981], ["O", 0.6091, 0.3641, 0.4431], ["O", 0.2659, 0.5849, 0.4594], ["O", 0.9786, 0.6511, 0.7929], ["Hf", 0.8889, 0.2412, 0.7659], ["O", 0.3218, 0.1922, 0.5249], ["O", 0.2464, 0.1554, 0.7776], ["Hf", 0.0653, 0.9844, 0.641], ["O", 0.7394, 0.2695, 0.7359], ["O", 0.6193, 0.2975, 0.5354], ["O", 0.5778, 0.6758, 0.8789], ["Hf", 0.4637, 0.4032, 0.4191], ["O", 0.292, 0.4688, 0.2945], ["O", 0.2724, 0.4318, 0.3906], ["O", 0.9091, 0.5038, 0.3998], ["Hf", 0.9255, 0.2034, 0.4927], ["O", 0.6139, 0.0829, 0.5693], ["O", 0.5845, 0.6293, 0.6939], ["Si", 0.2661, 0.3682, 0.6194], ["O", 0.8976, 0.6975, 0.4541], ["O", 0.5046, 0.1865, 0.6172], ["Si", 0.4898, 0.2831, 0.6568], ["O", 0.6672, 0.377, 0.6627], ["Si", 0.2813, 0.3111, 0.5143], ["O", 0.2817, 0.4961, 0.6505], ["Hf", 0.4701, 0.932, 0.4346], ["O", 0.6892, 0.4884, 0.2821], ["O", 0.8938, 0.8578, 0.5222], ["O", 0.2999, 0.2083, 0.4142], ["O", 0.1786, 0.6881, 0.7365], ["O", 0.0864, 0.7912, 0.5261], ["O", 0.6952, 0.8427, 0.5758], ["O", 0.4624, 0.818, 0.4899], ["O", 0.0243, 0.0999, 0.8401], ["O", 0.5158, 0.6166, 0.4075], ["O", 0.7868, 0.6331, 0.3686], ["O", 0.3987, 0.0142, 0.3787], ["Hf", 0.7292, 0.2831, 0.5965], ["O", 0.2596, 0.8293, 0.659], ["Si", 0.7428, 0.4089, 0.7157], ["Si", 0.677, 0.7378, 0.8333], ["O", 0.4357, 0.8032, 0.713], ["O", 0.8171, 0.7195, 0.8363], ["Si", 0.9948, 0.8262, 0.4902], ["O", 0.5068, 0.0995, 0.4772], ["O", 0.1135, 0.2283, 0.632], ["O", 0.3303, 0.9667, 0.7432], ["O", 0.8942, 0.0049, 0.6496], ["O", 0.8295, 0.1722, 0.829], ["O", 0.0608, 0.7823, 0.3795], ["O", 0.589, 0.6478, 0.7877], ["O", 0.0363, 0.918, 0.7885], ["O", 0.7435, 0.9071, 0.8277], ["Si", 0.3543, 0.5935, 0.4142], ["Hf", 0.5811, 0.8068, 0.3484], ["Hf", 0.5445, 0.885, 0.5544], ["O", 0.5093, 0.885, 0.3024], ["O", 0.9041, 0.0853, 0.427], ["Si", 0.8781, 0.353, 0.4163], ["Si", 0.3033, 0.829, 0.7126], ["O", 0.5456, 0.2032, 0.2946], ["O", 0.8242, 0.7355, 0.7431], ["Hf", 0.2006, 0.9722, 0.4042], ["Si", 0.5374, 0.3432, 0.2925], ["Hf", 0.9971, 0.0507, 0.3078], ["O", 0.2602, 0.8504, 0.4483], ["Si", 0.6572, 0.6184, 0.7408], ["O", 0.3402, 0.8843, 0.5516], ["O", 0.9541, 0.8778, 0.2731], ["Hf", 0.4106, 0.0961, 0.5547], ["O", 0.2684, 0.3838, 0.563], ["Si", 0.0246, 0.5774, 0.7527], ["O", 0.0129, 0.3438, 0.4342], ["H", 0.8804, 0.7878, 0.263], ["H", 0.2773, 0.4477, 0.3277], ["H", 0.3473, 0.4828, 0.1941], ["H", 0.1435, 0.8924, 0.2774], ["H", 0.0577, 0.9713, 0.8883], ["H", 0.8891, 0.999, 0.9222], ["H", 0.9386, 0.8187, 0.8914], ["H", 0.6006, 0.7327, 0.9067]]}, "structure_after_r2scan": {"lattice_angstrom": [[10.97, 0.0, 0.0], [-5.485, 9.5, 0.0], [0.0, 0.0, 28.563]], "sites_fractional": [["W", 0.1357, 0.61, 0.0645], ["S", 0.8024, 0.2766, 0.0097], ["S", 0.8028, 0.2768, 0.1197], ["W", 0.3028, 0.9434, 0.0652], ["S", 0.969, 0.6104, 0.0097], ["S", 0.9694, 0.6099, 0.1197], ["W", 0.1364, 0.1098, 0.0651], ["S", 0.802, 0.7761, 0.0102], ["S", 0.8028, 0.7768, 0.12], ["W", 0.302, 0.4428, 0.0649], ["S", 0.97, 0.1097, 0.0102], ["S", 0.9694, 0.1104, 0.1199], ["W", 0.4693, 0.7769, 0.0649], ["S", 0.1358, 0.4432, 0.0096], ["S", 0.1349, 0.4434, 0.1193], ["W", 0.4693, 0.2766, 0.0649], ["S", 0.1369, 0.9435, 0.0103], ["S", 0.136, 0.9432, 0.1202], ["W", 0.636, 0.6099, 0.0651], ["S", 0.3024, 0.2763, 0.0099], ["S", 0.3028, 0.2764, 0.1197], ["W", 0.8026, 0.9433, 0.065], ["S", 0.4693, 0.61, 0.0101], ["S", 0.469, 0.6101, 0.1196], ["W", 0.6361, 0.1101, 0.0648], ["S", 0.303, 0.7773, 0.0099], ["S", 0.3022, 0.776, 0.1198], ["W", 0.8026, 0.4434, 0.0648], ["S", 0.4691, 0.1098, 0.01], ["S", 0.4698, 0.1103, 0.12], ["W", 0.9694, 0.7769, 0.0649], ["S", 0.6358, 0.4435, 0.01], ["S", 0.636, 0.4431, 0.1199], ["W", 0.9691, 0.2767, 0.0646], ["S", 0.636, 0.9431, 0.0099], ["S", 0.636, 0.9435, 0.1199], ["O", 0.1485, 0.6221, 0.5685], ["O", 0.1042, 0.9809, 0.456], ["O", 0.4607, 0.7746, 0.605], ["O", 0.1389, 0.2555, 0.484], ["O", 0.6409, 0.7, 0.3095], ["O", 0.7984, 0.2412, 0.3768], ["Si", 0.8316, 0.1074, 0.3772], ["Si", 0.9494, 0.1618, 0.6192], ["Si", 0.287, 0.3684, 0.2578], ["Si", 0.9275, 0.7726, 0.7868], ["Si", 0.8323, 0.9548, 0.5405], ["O", 0.2354, 0.0281, 0.5945], ["O", 0.9397, 0.3377, 0.5445], ["Hf", 0.1695, 0.8092, 0.5965], ["O", 0.4107, 0.4432, 0.4785], ["O", 0.0071, 0.1556, 0.7525], ["Si", 0.6377, 0.2801, 0.4783], ["O", 0.1125, 0.0658, 0.3603], ["O", 0.4397, 0.2289, 0.7054], ["O", 0.1692, 0.0429, 0.6973], ["O", 0.8387, 0.0551, 0.9052], ["Si", 0.9298, 0.6712, 0.3988], ["O", 0.4216, 0.3404, 0.2594], ["Hf", 0.4582, 0.6941, 0.664], ["Si", 0.087, 0.0986, 0.7869], ["Si", 0.3018, 0.1041, 0.732], ["O", 1.0, 0.2171, 0.3495], ["Si", 0.6867, 0.5904, 0.325], ["Si", 0.9937, 0.5083, 0.5452], ["O", 0.5462, 0.4324, 0.3432], ["O", 0.2825, 0.4306, 0.207], ["O", 0.028, 0.5594, 0.4918], ["O", 0.1468, 0.2186, 0.2654], ["Si", 0.8707, 0.0733, 0.8499], ["O", 0.7916, 0.295, 0.4636], ["O", 0.7676, 0.0232, 0.5038], ["Hf", 0.128, 0.2388, 0.405], ["O", 0.0053, 0.8041, 0.6258], ["O", 0.2525, 0.9569, 0.288], ["Hf", 0.2316, 0.7237, 0.4967], ["O", 0.9182, 0.5429, 0.7076], ["O", 0.9542, 0.1085, 0.5638], ["O", 0.4025, 0.7566, 0.3852], ["O", 0.0324, 0.4536, 0.7703], ["O", 0.4074, 0.3598, 0.6334], ["O", 0.8632, 0.2407, 0.6301], ["O", 0.6666, 0.4853, 0.7421], ["O", 0.8019, 0.9887, 0.3342], ["Hf", 0.4391, 0.0214, 0.3087], ["O", 0.9736, 0.8976, 0.9148], ["O", 0.8709, 0.5001, 0.5787], ["O", 0.6584, 0.9841, 0.3968], ["O", 0.6185, 0.3771, 0.4408], ["O", 0.2763, 0.599, 0.4579], ["O", 0.9916, 0.6692, 0.7895], ["Hf", 0.8992, 0.2565, 0.7637], ["O", 0.3334, 0.2074, 0.5225], ["O", 0.2569, 0.1702, 0.7758], ["Hf", 0.0743, 0.9986, 0.6386], ["O", 0.749, 0.2851, 0.7337], ["O", 0.6297, 0.311, 0.5332], ["O", 0.5907, 0.7045, 0.8743], ["Hf", 0.4743, 0.4173, 0.4165], ["O", 0.311, 0.4879, 0.2959], ["O", 0.2824, 0.4452, 0.3898], ["O", 0.9169, 0.5168, 0.3974], ["Hf", 0.937, 0.2192, 0.4904], ["O", 0.6221, 0.096, 0.5676], ["O", 0.5973, 0.6459, 0.6896], ["Si", 0.2767, 0.383, 0.6174], ["O", 0.9092, 0.7131, 0.4516], ["O", 0.5131, 0.2005, 0.615], ["Si", 0.4991, 0.2964, 0.6551], ["O", 0.6765, 0.3916, 0.6605], ["Si", 0.2929, 0.3265, 0.5121], ["O", 0.2917, 0.5112, 0.6484], ["Hf", 0.4807, 0.9457, 0.4322], ["O", 0.7036, 0.5071, 0.2797], ["O", 0.905, 0.8756, 0.5187], ["O", 0.3116, 0.2226, 0.4112], ["O", 0.1888, 0.7003, 0.7321], ["O", 0.0972, 0.8077, 0.5237], ["O", 0.7063, 0.8578, 0.5737], ["O", 0.4726, 0.8319, 0.4876], ["O", 0.036, 0.1161, 0.8394], ["O", 0.5265, 0.6309, 0.4054], ["O", 0.7985, 0.6511, 0.3663], ["O", 0.4124, 0.0297, 0.3764], ["Hf", 0.7373, 0.2978, 0.5944], ["O", 0.2736, 0.8485, 0.6563], ["Si", 0.753, 0.4246, 0.7134], ["Si", 0.6888, 0.7592, 0.8285], ["O", 0.4486, 0.8207, 0.7103], ["O", 0.824, 0.7332, 0.8323], ["Si", 0.0065, 0.8429, 0.4873], ["O", 0.5171, 0.113, 0.4751], ["O", 0.1236, 0.2437, 0.6298], ["O", 0.3378, 0.9793, 0.7416], ["O", 0.9042, 0.0209, 0.6482], ["O", 0.8442, 0.1935, 0.8269], ["O", 0.073, 0.7945, 0.3769], ["O", 0.6006, 0.6684, 0.7829], ["O", 0.0468, 0.9343, 0.7864], ["O", 0.761, 0.9289, 0.8214], ["Si", 0.3653, 0.608, 0.4128], ["Hf", 0.5915, 0.8217, 0.3462], ["Hf", 0.5552, 0.8993, 0.552], ["O", 0.5188, 0.8999, 0.3006], ["O", 0.9144, 0.0991, 0.4255], ["Si", 0.8882, 0.3669, 0.414], ["Si", 0.3145, 0.8445, 0.7102], ["O", 0.5604, 0.2213, 0.2925], ["O", 0.8374, 0.7529, 0.7394], ["Hf", 0.2119, 0.9854, 0.4006], ["Si", 0.5524, 0.3618, 0.2899], ["Hf", 0.0086, 0.067, 0.3054], ["O", 0.2709, 0.8652, 0.446], ["Si", 0.6701, 0.6367, 0.737], ["O", 0.3507, 0.8977, 0.5495], ["O", 0.9662, 0.8949, 0.2713], ["Hf", 0.4192, 0.1091, 0.5526], ["O", 0.2802, 0.3986, 0.5609], ["Si", 0.0352, 0.5926, 0.7498], ["O", 0.0231, 0.3581, 0.4322], ["H", 0.9025, 0.8138, 0.2535], ["H", 0.2894, 0.4628, 0.3288], ["H", 0.3418, 0.5303, 0.2026], ["H", 0.1545, 0.9086, 0.2784], ["H", 0.0554, 0.9624, 0.897], ["H", 0.8814, 0.0055, 0.9202], ["H", 0.9234, 0.8175, 0.8941], ["H", 0.6041, 0.7718, 0.8982]]}, "definitions": "The barrier for holes is the channel's valence edge less the insulator's, and that for electrons is the insulator's conduction edge less the channel's. By our own rule, the glass's valence edge passes over one filled level for every 20 anions, which in oxides usually puts it 0.2 to 0.7 eV under the highest, and with nitrogen can put it further. Its conduction edge passes over up to as many empty levels that are spread over fewer than ten atoms.", "run_times": ["r²SCAN and HSE06 on the channel in our DFT code, 2 runs (3 to 12 atoms): 22 to 28 s each on 16 vCPUs (AMD EPYC, Intel Xeon).", "melt, quench and vibrations of the glass with PET-MAD, 6 runs (105 atoms): 2,410 to 2,754 s each on 4 vCPUs (AMD EPYC).", "r²SCAN relaxation of the glass in our DFT code, 6 runs (105 atoms): 123 to 707 s each on 16 vCPUs (AMD EPYC, Intel Xeon).", "levels of the glass in our DFT code, once with HSE06 and twice with dielectric-dependent PBE0, 6 runs (105 atoms): 325 to 522 s each on 16 vCPUs (AMD EPYC).", "melt and quench of the film with PET-MAD, 16 runs (132 atoms): 745 to 2,670 s each on 4 vCPUs (AMD EPYC, Intel Xeon).", "relaxation of the sheet on the film with PET-MAD and D3, 16 runs (168 atoms): 366 to 956 s each on 4 vCPUs (AMD EPYC, Intel Xeon).", "r²SCAN+rVV10 relaxation of the stack in our DFT code, 16 runs (168 atoms): 78 to 329 s each on 16 vCPUs (AMD EPYC, Intel Xeon)."]}